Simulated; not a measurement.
{"title": "A matched pair for the selective deposition of W: WF₆, with no inhibitor, on TiN(100) and on SiO₂", "precursor": "WF₆ [tungsten hexafluoride]", "co-reactant": "H₂ [hydrogen]", "series": ["Selective deposition: WF₆ [tungsten hexafluoride], with no inhibitor, on two surfaces. The first is each member in turn, and the second is amorphous SiO₂ with 4.1 OH per nm²", "Selective deposition: each precursor, with no inhibitor, on two surfaces. The first is bare TiN(100), and the second is amorphous SiO₂ with 4.1 OH per nm²"], "method": "Plane-wave PAW DFT, on periodic slabs. Learned potentials quenched any glass and proposed the poses and paths, and r²SCAN+rVV10 refined the lowest, so it gives the structures, bond lengths and charges. The other functionals' energies are single points on those structures, with hybrids only where the slab has a gap. A lower pose or path may exist, and only a few sorts of first reaction were searched.", "known_errors": "Such calculations failed our test of whether they predict a measured selectivity. A kinetic rule, which we fixed beforehand, turned their energies into a call of growth on one surface, on the other, or with no selectivity. It was right for 22 of 50 published cases (44%), where always saying “no selectivity” is right for 25. Of the 25 selective cases it got 6 and had 3 backwards, and it called 9 of the other 25 selective. Where all the functionals agreed it was right for 19 of 38. On 24 further cases it got 11, as does that same guess. This tests the slabs, the energies and that rule together, and says nothing of any one energy's accuracy. The simpler comparisons of rates that are given here weren't tested themselves, and neither they nor the methods' agreement should be read as a forecast of whether or where a film grows. Each surface is one small, ideal patch, which is taken to stay as it is. A rate is that of the most reactive site that was found, however scarce, so a face with few such sites can seem as reactive as one with many. Steps, grain boundaries, dirt, later reactions, the precursor's decomposition in the gas and the growth of nuclei are left out, so a ratio of first steps' rates isn't a film's selectivity. This method's transition states missed our check against measurements: r²SCAN+rVV10 put 18 of 19, mostly of small molecules on silicon and metals, lower against the gas than experiments do, and was off by 0.38 eV on average (76% of their mean size, or 3.7 decades in a rate at 250 °C), and rev-vdW-DF2 by 0.30 eV (59%). A second check judged r²SCAN+rVV10's mean errors by pass marks that we fixed beforehand. Its measurements are mostly of small molecules, and its desorptions mostly of weakly bound ones, near 200 K. The 55 free-energy barriers to desorption from metals were 22% off, mostly too high, which passes, but is no better than guessing one value for all (rev-vdW-DF2 was 30% off, mostly too low, and misses). Without Au and Ag r²SCAN+rVV10's error is 32%, which would miss. The 31 on bare oxides and graphite were 18% off, which passes (rev-vdW-DF2 was 29% off, and misses). The 20 prefactors of desorption were 1.5 decades off, mostly too high, which only just passes, but is no better than guessing one value for all. The 16 free-energy barriers to a first reaction on metals were 26% off, mostly too low, which misses (rev-vdW-DF2 was 26% off, mostly too low, and misses). The 14 free-energy barriers to a layer's decomposition on metals were 51% off, mostly too high, which misses, and is no better than guessing one value for all (rev-vdW-DF2 was 50% off, and misses). The worst was four times too high, in a perfect layer that left its fragments no free site, and 3 more layers gave no value. The 10 chances that a precursor reacts at a collision were 4.2 decades off, too high in 8, which misses, and is no better than guessing one value for all (rev-vdW-DF2 was 4.0 decades off, too high in 8, and misses). About half of those references are our estimates from the dose that saturates a face, whereas the calculation is for its best site. The 12 chances that H₂ or CH₄ reacts at a collision with a metal were 1.6 decades off, too high in 12, which passes (rev-vdW-DF2 was 1.0 decades off, too high in 10, and passes). The 43 full layers' densities were 27% off, which misses. On metals the outcome was right for 42 of 43 molecules that react on heating, and 18 of 27 that leave whole, which misses. Another 5 of its slowest cases hadn't ended. No rate was checked for a precursor of Mo, Ru or Hf, on a native oxide, or for any precursor on a layer. The SiO₂ slab isn't in its lowest form. The values here count from the slab as it was prepared, unless they say otherwise.", "definitions": "Energies are electronic ones, in eV, with no zero-point term. A binding energy, a top and a reaction energy count from the surface and the molecule apart, and are negative where they lie lower. A reaction's top is its highest saddle, or what stands in for one, and its products may lie higher still. Its barrier is that top above the whole molecule's bound state, as it's given. No barrier was searched between that state and the gas or a path's start, so the desorption barrier is taken as the binding's size. A reaction's values are those of the site where its path was followed, and its product may lie lower at another. A table of the fastest reaction's rates takes each method's own fastest at each temperature. A star marks what is bound to the surface, and ·H a molecule or ligand that has taken up a hydrogen.", "rates": {"about": "Rates are by transition-state theory, from each named method's energies on r²SCAN+rVV10's structures, with a value for each temperature. The spread is the range of the methods' logarithms. rev-vdW-DF2 and optB88-vdW are close kin, so their agreement shows little. Gases are ideal, with their translation, rigid rotation, symmetry number and spin. Calculated vibrations are r²SCAN+rVV10's harmonic ones, of the whole molecule and of the surface's light atoms that it engages. A small imaginary one counts as real, and any under 50 cm⁻¹ is raised to that. Estimated vibrations come from a rule of ours, which turns a gas's rigid motions into soft vibrations and is fitted to calculated ones, so their prefactors are only typical ones. On 919 calculated states, most of them outside that fit, it misses the free energy's thermal part by 12% on average (about 13-fold in a rate at 280 °C), and by far more with bulky ligands, so it's shifted to match a like calculated state where there is one. Every site is taken to cover 0.2 nm², to match the calculated one, to ignore its neighbours and to trap each molecule that strikes it while it's empty. Desorption follows from that by detailed balance. “At once” marks a constant over kT/h, about 10¹³ s⁻¹, where this theory fails and no spread is given. A reaction's rate is how fast an unreacted site is converted for good, if that were its only reaction. A product can fall back until its by-product leaves, or until a further step uses it up, which is assumed to take a second. Only the time that a site spends unreacted is counted, so a rate can exceed that step's. An H atom that splits off an arriving molecule on a metal is assumed not to return. The rate includes the wait for a molecule, so it can't exceed the collisions, and methods that all reach that limit may still differ on the barrier. Tunnelling, other conformers and a weakly bound molecule's free gliding are left out, so the spread isn't the whole error. These are single steps on an ideal face, and not rates of growth.", "celsius": [250, 400, 550], "pressures_Pa": {"precursor": 10, "co-reactant": 100}}, "surfaces": {"TiN(100)": {"is": "bare TiN(100)", "work_function_eV": {"r²SCAN+rVV10": 2.79}}, "SiO₂": {"is": "amorphous SiO₂ with 4.1 OH per nm²", "note": "This is one patch of 1.5 nm² of one glass, whose sites differ from each other and from other patches'. It has strained small rings, and hollows about 5 Å deep.", "slab's_band_edges_from_the_vacuum_eV": {"r²SCAN+rVV10": {"highest_filled": -8.15, "lowest_empty": -1.93}, "HSE06-D3(BJ)": {"highest_filled": -9.09, "lowest_empty": -1.75}}}}, "precursor_on_the_clean_surfaces": {"TiN(100)": {"cell": "1.16 nm², 104 atoms before the gas, 3×3 k-points and 570 eV", "whole_molecule": {"held_by": "1 bond between its W and the face's N and 4 bonds between its F and the face's Ti", "shortest_distances_Å": {"its W to the face's N": 2.05, "its F to the face's Ti": 2.03}, "its_most_stretched_bond": "W–F, by 13%", "bader_charge_of_the_bound_molecule_e": -1.38, "binding_energy_eV": {"r²SCAN+rVV10": -3.66, "rev-vdW-DF2": -2.94, "optB88-vdW": -3.18, "spread": "0.72 eV (20%)"}, "vibrations": "calculated", "desorption": {"log10_prefactor_per_second_at_400_C": 17.7, "log10_rate_constant_per_second": {"r²SCAN+rVV10": [-16.3, -8.7, -3.9], "rev-vdW-DF2": [-9.4, -3.3, 0.5], "optB88-vdW": [-11.7, -5.1, -1.0], "spread": [6.9, 5.4, 4.4]}}}, "fastest_reaction_by_r²SCAN+rVV10_at_400_C": {"equation": "WF₆ → WF₅* + F*", "sort": "scission of its W–F bond", "lengths_at_its_top_Å": {"W–F, parting": 2.82}, "bader_charge_of_the_gas's_atoms_at_its_end_e": -1.73, "barrier_eV": {"r²SCAN+rVV10": 0.54, "rev-vdW-DF2": 0.58, "optB88-vdW": 0.54, "spread": "0.04 eV (7%)"}, "top_eV": {"r²SCAN+rVV10": -3.12, "rev-vdW-DF2": -2.36, "optB88-vdW": -2.65, "spread": "0.76 eV (24%)"}, "reaction_energy_eV": {"r²SCAN+rVV10": -4.99, "rev-vdW-DF2": -4.08, "optB88-vdW": -4.39, "spread": "0.91 eV (18%)"}, "vibrations": "calculated", "log10_prefactor_per_second_at_400_C": 13.1}, "log10_rate_of_the_fastest_reaction_per_site_per_second": {"r²SCAN+rVV10": [4.1, 4.1, 4.0], "rev-vdW-DF2": [4.1, 4.1, 4.0], "optB88-vdW": [4.1, 4.1, 4.0], "spread": [0.0, 0.0, 0.0]}}, "SiO₂": {"cell": "1.45 nm², 101 atoms before the gas, 1×1 k-points and 570 eV", "whole_molecule": {"held_by": "1 hydrogen bond between its F and the face's H", "shortest_distances_Å": {"its F to the face's H": 2.2}, "bader_charge_of_the_bound_molecule_e": -0.03, "binding_energy_eV": {"r²SCAN+rVV10": -0.57, "rev-vdW-DF2": -0.43, "optB88-vdW": -0.65, "HSE06-D3(BJ)": -0.63, "ωB97M-V": -0.55, "spread": "0.22 eV (39%)"}, "vibrations": "calculated", "desorption": {"log10_prefactor_per_second_at_400_C": 15.4, "log10_rate_constant_per_second": {"r²SCAN+rVV10": [11.3, 12.2, 12.8], "rev-vdW-DF2": [12.6, "at once", "at once"], "optB88-vdW": [10.4, 11.6, 12.2], "HSE06-D3(BJ)": [10.6, 11.7, 12.4], "ωB97M-V": [11.5, 12.4, 12.9], "spread": [2.2, null, null]}}}, "fastest_reaction_by_r²SCAN+rVV10_at_400_C": {"equation": "O–H* + WF₆ → O–WF₅* + HF", "sort": "exchange of its F with the face's O–H", "lengths_at_its_top_Å": {"O–H, parting": 1.03, "H–F, forming": 1.39, "W–O, forming": 2.04}, "barrier_eV": {"r²SCAN+rVV10": 0.52, "rev-vdW-DF2": 0.63, "optB88-vdW": 0.76, "HSE06-D3(BJ)": 0.72, "ωB97M-V": 0.64, "spread": "0.24 eV (46%)"}, "top_eV": {"r²SCAN+rVV10": -0.05, "rev-vdW-DF2": 0.2, "optB88-vdW": 0.11, "HSE06-D3(BJ)": 0.09, "ωB97M-V": 0.09, "spread": "0.25 eV"}, "reaction_energy_with_the_by_product_in_the_gas_eV": {"r²SCAN+rVV10": 0.13, "rev-vdW-DF2": 0.19, "optB88-vdW": 0.09, "HSE06-D3(BJ)": 0.04, "ωB97M-V": 0.08, "spread": "0.15 eV (115%)"}, "the_same_with_the_product_settled_to_a_lower_form_which_the_rates_do_not_use_eV": {"r²SCAN+rVV10": 0.02, "rev-vdW-DF2": 0.12, "optB88-vdW": 0.0, "HSE06-D3(BJ)": -0.03, "ωB97M-V": -0.05, "spread": "0.17 eV"}, "desorption_barrier_of_the_by_product_eV": {"r²SCAN+rVV10": 0.49, "rev-vdW-DF2": 0.43, "optB88-vdW": 0.45, "HSE06-D3(BJ)": 0.42, "ωB97M-V": 0.4, "spread": "0.09 eV (18%)"}, "vibrations": "calculated", "log10_prefactor_per_second_at_400_C": 10.5}, "log10_rate_of_the_fastest_reaction_per_site_per_second": {"r²SCAN+rVV10": [-0.7, -0.8, -0.8], "rev-vdW-DF2": [-3.1, -2.6, -2.3], "optB88-vdW": [-2.2, -1.9, -1.8], "HSE06-D3(BJ)": [-2.0, -1.8, -1.7], "ωB97M-V": [-2.1, -1.9, -1.7], "spread": [2.4, 1.8, 1.5]}, "other_reactions": [{"equation": "WF₆ → WF₅* + F*, opening one of the face's Si–O bonds", "r²SCAN+rVV10": {"top_eV": 0.28, "reaction_energy_eV": -1.06}, "notes_on_the_results": {"doubts": ["At 400 °C its product mostly falls back."]}}]}}, "co_reactant_on_the_clean_surface": {"TiN(100)": {"cell": "1.16 nm², 104 atoms before the gas, 3×3 k-points and 510 eV", "whole_molecule": {"held_by": "no bond or hydrogen bond, going by distances", "shortest_distances_Å": {"its H to the face's Ti": 2.24}, "bader_charge_of_the_bound_molecule_e": -0.02, "binding_energy_eV": {"r²SCAN+rVV10": -0.18, "rev-vdW-DF2": -0.12, "optB88-vdW": -0.13, "spread": "0.06 eV (33%)"}, "vibrations": "calculated", "desorption": {"log10_rate_constant_per_second": {"r²SCAN+rVV10": ["at once", "at once", "at once"], "rev-vdW-DF2": ["at once", "at once", "at once"], "optB88-vdW": ["at once", "at once", "at once"]}}}, "fastest_reaction_by_r²SCAN+rVV10_at_400_C": {"equation": "H₂ → H* + H*, on the face's metal atoms", "doubts": ["Some of these results are doubtful; see the notes after them."], "sort": "scission of its H–H bond on the face's metal atoms", "lengths_at_its_top_Å": {"H–H, parting": 1.4}, "bader_charge_of_the_gas's_atoms_at_its_end_e": -1.01, "barrier_eV": {"r²SCAN+rVV10": 1.18, "rev-vdW-DF2": 1.27, "optB88-vdW": 1.26, "spread": "0.09 eV (8%)"}, "top_eV": {"r²SCAN+rVV10": 1.01, "rev-vdW-DF2": 1.16, "optB88-vdW": 1.13, "spread": "0.15 eV (15%)"}, "reaction_energy_eV": {"r²SCAN+rVV10": 0.34, "rev-vdW-DF2": 0.64, "optB88-vdW": 0.52, "spread": "0.30 eV (88%)"}, "vibrations": "calculated", "log10_prefactor_per_second_at_400_C": 12.2, "notes_on_the_results": {"doubts": ["By r²SCAN+rVV10 at 400 °C its H could return within a second, so its rate holds only if that H is carried off."]}}, "log10_rate_of_the_fastest_reaction_per_site_per_second": {"r²SCAN+rVV10": [-5.1, -3.0, -1.7], "rev-vdW-DF2": [-6.6, -4.2, -2.6], "optB88-vdW": [-6.3, -4.0, -2.5], "spread": [1.5, 1.2, 0.9]}, "other_reactions": [{"equation": "H₂ → H* + H*, with one H going to the face's N", "r²SCAN+rVV10": {"top_eV": 0.68, "reaction_energy_eV": 0.59}, "notes_on_the_results": {"doubts": ["At 400 °C its product mostly falls back."]}}]}}, "co_reactant_on_what_the_precursor_leaves_at_250_C": {"SiO₂": {"the_fragment": "It's the product of O–H* + WF₆ → O–WF₅* + HF. The fragment is taken as given. By r²SCAN+rVV10 at 250 °C and 10 Pa it forms at 10^-0.7 s⁻¹ for each site. An atom that is called the face's may be the fragment's.", "cell": "1.45 nm², 106 atoms before the gas, 1×1 k-points and 570 eV", "whole_molecule": {"held_by": "no bond or hydrogen bond, going by distances", "shortest_distances_Å": {"its H to the face's O": 2.67}, "bader_charge_of_the_bound_molecule_e": 0.0, "binding_energy_eV": {"r²SCAN+rVV10": -0.09, "rev-vdW-DF2": -0.1, "optB88-vdW": -0.14, "HSE06-D3(BJ)": -0.12, "ωB97M-V": -0.11, "spread": "0.05 eV"}, "vibrations": "calculated", "desorption": {"log10_prefactor_per_second_at_400_C": 12.4, "log10_rate_constant_per_second": {"r²SCAN+rVV10": [12.6, 12.6, 12.5], "rev-vdW-DF2": [12.5, 12.5, 12.5], "optB88-vdW": [12.1, 12.2, 12.2], "HSE06-D3(BJ)": [12.3, 12.4, 12.4], "ωB97M-V": [12.4, 12.4, 12.4], "spread": [0.5, 0.4, 0.3]}}}, "fastest_reaction_by_r²SCAN+rVV10_at_400_C": {"equation": "WF₅* + H₂ → WHF₄* + HF", "sort": "transfer of its hydrogen to the fragment's F", "lengths_at_its_top_Å": {"H–H, parting": 1.02, "H–F, forming": 1.14, "W–H, forming": 1.86}, "barrier_eV": {"r²SCAN+rVV10": 1.64, "rev-vdW-DF2": 1.7, "optB88-vdW": 1.8, "HSE06-D3(BJ)": 1.7, "ωB97M-V": 1.76, "spread": "0.16 eV (10%)"}, "top_eV": {"r²SCAN+rVV10": 1.55, "rev-vdW-DF2": 1.6, "optB88-vdW": 1.65, "HSE06-D3(BJ)": 1.58, "ωB97M-V": 1.66, "spread": "0.11 eV (7%)"}, "reaction_energy_with_the_by_product_in_the_gas_eV": {"r²SCAN+rVV10": 1.51, "rev-vdW-DF2": 1.49, "optB88-vdW": 1.54, "HSE06-D3(BJ)": 1.25, "ωB97M-V": 1.25, "spread": "0.29 eV (19%)"}, "the_same_with_the_product_settled_to_a_lower_form_which_the_rates_do_not_use_eV": {"r²SCAN+rVV10": 1.37, "rev-vdW-DF2": 1.41, "optB88-vdW": 1.46, "HSE06-D3(BJ)": 1.16, "ωB97M-V": 1.11, "spread": "0.35 eV (26%)"}, "desorption_barrier_of_the_by_product_eV": {"r²SCAN+rVV10": 0.33, "rev-vdW-DF2": 0.25, "optB88-vdW": 0.26, "HSE06-D3(BJ)": 0.2, "ωB97M-V": 0.22, "spread": "0.13 eV (39%)"}, "vibrations": "calculated", "log10_prefactor_per_second_at_400_C": 9.7}, "log10_rate_of_the_fastest_reaction_per_site_per_second": {"r²SCAN+rVV10": [-12.3, -8.8, -6.6], "rev-vdW-DF2": [-12.8, -9.2, -6.9], "optB88-vdW": [-13.3, -9.6, -7.2], "HSE06-D3(BJ)": [-12.6, -9.0, -6.8], "ωB97M-V": [-13.3, -9.6, -7.3], "spread": [1.0, 0.8, 0.7]}}}, "comparison": {"about": "These are calculated steps on ideal slabs, and no forecast of whether or where a film grows, even where the methods agree. A rule that we built on such steps called 22 of 50 published cases of selective deposition rightly (44%), where always saying “no selectivity” gets 25. What follows comes from the same states as the rates above. The precursor's uptake is how often an empty site gains it for at least a second. Where the bound molecule stays that long, every collision is assumed to count, less any that a calculated saddle before that state turns back. Otherwise it's the collisions times the chance of its likeliest reaction that leaves its central atom there. It has a range where a product can fall back or carry that atom off, or where the whole molecule, if it ignored its neighbours, would fill most sites but leaves within a second, as the further step that uses that state up takes a second or no time. Where r²SCAN+rVV10 has a by-product leave within that second, its calculated exit is the further step, and gives no range.", "log10_of_the_precursor's_uptake_on_TiN(100)_over_that_on_SiO₂": {"r²SCAN+rVV10": [4.8, 4.9, 4.8], "rev-vdW-DF2": [7.2, 6.7, 6.4], "optB88-vdW": [6.3, 6.0, 5.8], "spread": [2.4, 1.8, 1.6]}, "at_400_C": "By r²SCAN+rVV10, on TiN(100) the precursor binds by 3.7 eV and stays, and is assumed to be taken up at every collision, which is an upper limit, as any barrier on its way in is left out. On SiO₂ the precursor is taken up by reacting (O–H* + WF₆ → O–WF₅* + HF), at about 10^-1 s⁻¹. Its calculated uptake is at least tenfold faster on TiN(100) by all 3 methods."}, "run_times": {"about": "Measured hours of all the calculations that this pair draws on, most of which other records share. A card is a GPU.", "programs": ["dft", "dft", "PET-MAD-S 1.6.0", "simple-dftd3 1.7"], "r²SCAN+rVV10": {"core_hours": 320.36}, "rev-vdW-DF2": {"core_hours": 24.92}, "optB88-vdW": {"core_hours": 27.79}, "HSE06-D3(BJ)": {"core_hours": 14.02, "card_hours": 0.02}, "ωB97M-V": {"core_hours": 41.17, "card_hours": 0.03}, "searches, and other runs": {"core_hours": 142.28, "card_hours": 0.08}}}